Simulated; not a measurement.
{"formula": "TiS2", "space_group": "P-3m1", "property": "Seebeck coefficient against doping and temperature", "of": {"carriers": "electrons"}, "method": {"name": "Boltzmann equation at a constant relaxation time, on r²SCAN's bands with spin–orbit coupling and without rVV10", "program": "The DFT code and BoltzTraP2 26.3.1", "known_error": "In our tests on six undoped semimetals at 300 K, it had the wrong sign in four, and missed the measured coefficients by 9 to 177 μV/K. In our tests on 18 doped crystals with gaps under 1 eV in r²SCAN, it missed 76 measured coefficients by 24 μV/K in the median, and nine in ten by under 100."}, "notes": ["BoltzTraP2 interpolated the bands from 353 k-points that symmetry leaves distinct, and misses further points near the edges by about 1 meV.", "The undoped values hang on the gap, and the coefficient above all on the assumption that electrons and holes have the same relaxation time.", "Each mass is that of one parabolic band with as many electrons and the same conductivity or Seebeck coefficient. Those are of the electrons alone, and count the undoped crystal's own among them.", "The values without an axis are for grains of all orientations side by side.", "While one sign of carrier conducts, the coefficient depends on how the relaxation time changes with energy, and not on its length. The second set of values has scattering in proportion to the density of states, which in doped crystals missed measurements by more, nearly always falling short, and sometimes had the wrong sign.", "Doping only moves the Fermi level in the static crystal's bands, which is crude at 10²¹ per cm³. Phonon drag and polarons are left out, and whether the crystal can be so doped or so heated isn't calculated."], "caution": "Some of these results are doubtful; see the notes after them.", "values": {"net_doping_per_cm3": [1e+18, 1e+19, 1e+20, 1e+21], "seebeck_coefficient_microvolt_per_K": {"300 K": [46, -244, -194, -69], "600 K": [64, 31, -184, -130], "900 K": [54, 45, -45, -165]}, "seebeck_coefficient_with_scattering_by_density_of_states_microvolt_per_K": {"300 K": [198, 78, -130, -25], "600 K": [115, 112, 16, -61], "900 K": [98, 96, 76, -64]}, "seebeck_coefficient_by_axis_microvolt_per_K": {"a": {"300 K": [69, -230, -196, -72], "600 K": [52, 20, -189, -135], "900 K": [30, 21, -68, -172]}, "c": {"300 K": [-196, -326, -183, -47], "600 K": [136, 97, -149, -89], "900 K": [166, 160, 82, -106]}}, "conductivity_over_relaxation_time_1e18_per_ohm_m_s": {"300 K": [0.42, 0.55, 4.2, 35], "600 K": [3.6, 3.5, 4.8, 33], "900 K": [9.9, 9.8, 9.7, 31]}, "conductivity_over_relaxation_time_by_axis_1e18_per_ohm_m_s": {"a": {"300 K": [0.57, 0.71, 5.2, 46], "600 K": [4.6, 4.5, 6.2, 44], "900 K": [12, 12, 12, 42]}, "c": {"300 K": [0.11, 0.25, 2.1, 14], "600 K": [1.5, 1.5, 2.0, 11], "900 K": [5.3, 5.2, 4.5, 9.7]}}, "undoped_seebeck_coefficient_microvolt_per_K": {"300 K": 89, "600 K": 67, "900 K": 55}, "undoped_seebeck_coefficient_with_scattering_by_density_of_states_microvolt_per_K": {"300 K": 196, "600 K": 115, "900 K": 98}, "undoped_seebeck_coefficient_by_axis_microvolt_per_K": {"a": {"300 K": 109, "600 K": 55, "900 K": 31}, "c": {"300 K": -143, "600 K": 140, "900 K": 166}}, "undoped_conductivity_over_relaxation_time_1e18_per_ohm_m_s": {"300 K": 0.44, "600 K": 3.6, "900 K": 10}, "undoped_conductivity_over_relaxation_time_by_axis_1e18_per_ohm_m_s": {"a": {"300 K": 0.61, "600 K": 4.6, "900 K": 12}, "c": {"300 K": 0.1, "600 K": 1.5, "900 K": 5.3}}, "undoped_carriers_of_each_sign_per_cm3": {"300 K": 2.9e+18, "600 K": 3.2e+19, "900 K": 1e+20}, "fermi_level_above_the_conduction_band_bottom_eV": {"300 K": [-0.08, -0.05, 0.02, 0.16], "600 K": [-0.1, -0.09, -0.03, 0.14], "900 K": [-0.11, -0.11, -0.07, 0.1]}, "conductivity_mass_in_electron_masses": {"300 K": [0.66, 0.66, 0.68, 0.8], "600 K": [0.75, 0.75, 0.76, 0.85], "900 K": [0.84, 0.84, 0.85, 0.92]}, "seebeck_mass_in_electron_masses": {"300 K": [1.9, 1.9, 2.0, 2.4], "600 K": [2.2, 2.2, 2.2, 2.5], "900 K": [2.4, 2.4, 2.4, 2.6]}, "highest_power_factor_over_relaxation_time_1e10_W_per_m_K2_s": {"300 K": 18, "600 K": 56, "900 K": 86}, "doping_at_that_power_factor_per_cm3": {"300 K": 3e+20, "600 K": 1e+21, "900 K": 1e+21}, "seebeck_coefficient_at_that_power_factor_microvolt_per_K": {"300 K": -123, "600 K": -130, "900 K": -165}, "gap_of_these_bands_eV": 0.11}, "structure": {"cell": {"a": 3.411, "c": 5.74}, "sites": [["Ti", "1a", 0, 0, 0], ["S", "2d", "1/3", "2/3", 0.2448]], "relaxed_in": "r²SCAN+rVV10", "starting_structure": "a measured one from the Crystallography Open Database"}, "ground_state": {"method": "r²SCAN+rVV10", "program": "dft", "energy_above_hull_meV_per_atom": 0, "magnetic_order": "none"}, "notes_on_the_results": {"notes": ["The undoped crystal's own electrons and holes change the coefficient by 10 μV/K or more up to 10¹⁹ per cm³ at 300 K, up to 10²⁰ at 600 K and up to 10²¹ at 900 K, and the second set's often at heavier doping and lower temperature too. Those values, of which some even have their sign reversed, hang on the gap, and on giving electrons and holes the same relaxation time. r²SCAN usually makes a gap too narrow. HSE06 gives these bands a gap of 0.57 eV.", "The bands have a gap of 0.11 eV, against a gap of 0.14 eV without spin–orbit coupling. A narrow gap or an overlap can change much with the method, and these results with it.", "Within 0.3 eV of their bottom, the conduction bands have minima at L (3 valleys). Valleys with a barrier of under 15 meV between them count as one.", "The highest power factor is sought among the dopings of 10¹⁷ to 10²¹ per cm³ that give the coefficient the carriers' own sign, and leave the Fermi level within 0.5 eV of the gap. At 600 and 900 K it is still rising at one of those limits.", "The remaining notes are on the crystal's structure and ground state.", "In r²SCAN+rVV10, a gap as narrow as this crystal's is often half the real one, or less."]}, "run_times": {"this_property": ["r²SCAN single point, 2 runs (3 atoms): 3 s (196 k-points) and 8 s (847 k-points) on 4 vCPUs.", "r²SCAN single point with band energies, 3 runs (3 atoms, 450 k-points): from 4 s (bands at 20 k-points) to 6 s (bands at 232 k-points) on 4 vCPUs, summing to 14 s.", "r²SCAN+SOC single point with band energies, 2 runs (3 atoms, 375 k-points): 14 s (bands at 99 k-points) and 19 s (bands at 94 k-points) on 4 vCPUs (Intel Xeon).", "r²SCAN+SOC single point with band energies (3 atoms, 375 k-points, bands at 200 k-points): 10 s on 16 vCPUs (Intel Xeon).", "BoltzTraP2, band interpolation and Boltzmann transport (3 atoms, 6 bands, 353 irreducible k-points): 11 s on 4 vCPUs (AMD EPYC).", "BoltzTraP2, band interpolation and search for valleys (3 atoms, 6 bands, 353 irreducible k-points): 8 s on 4 vCPUs (AMD EPYC).", "Together these used 7.8 vCPU-minutes."]}}